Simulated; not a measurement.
{"formula": "CsYbInSe3", "space_group": "Cmcm", "property": "electric field gradients and quadrupole couplings", "method": {"name": "r²SCAN+rVV10", "program": "dft", "known_error": "In our tests on 74 crystals, none a known magnet or with a U, 83 quadrupole couplings lay typically 10% from the measured ones, but small ones can be far off, and in four salts with nearly degenerate d orbitals Fe's Mössbauer splittings were mostly 1.6 to 3 times too large."}, "notes": ["The gradients are for atoms at rest. Vzz is the tensor's principal value of largest size. A coupling is the size of eQVzz/h, for the isotope's tabulated quadrupole moment Q (Stone, IAEA, INDC(NDS)-0833, 2021). A site's number counts its element's sites in the structure's order.", "Spin–orbit coupling is left out, which can move the gradients at and beside Yb and In. In our tests it moved some heavy elements' by next to nothing, and Bi's in Bi₂Se₃ by over half.", "The gradients are those of the magnetic state, whose order, uneven filling of the orbitals or slight distortion can give a site a gradient or an asymmetry that the structure's symmetry forbids. Where it makes a site's atoms differ, the largest is given. An NQR line leaves out the hyperfine field of that order, which would split it.", "The remaining notes are on the crystal's structure and ground state.", "r²SCAN binds trivalent Yb too weakly, by about 0.6 eV for each Yb atom beyond its usual error, and divalent YbCl₂ by 0.4, in our tests against measurement."], "caution": "Some of these results are doubtful; see the notes after them.", "values": {"sites": {"Cs": {"Vzz_1e21_V_per_m2": 3.74, "asymmetry": 0.22, "isotope": "133Cs", "quadrupole_coupling_size_MHz": 0.31, "highest_NQR_line_MHz": 0.066}, "Yb": {"Vzz_1e21_V_per_m2": null}, "In": {"Vzz_1e21_V_per_m2": -10.3, "asymmetry": 0.44, "Vzz_axis": "along c", "isotope": "115In", "quadrupole_coupling_size_MHz": 191, "highest_NQR_line_MHz": 31.4}, "Se1": {"Vzz_1e21_V_per_m2": 18.8, "asymmetry": 0.88}, "Se2": {"Vzz_1e21_V_per_m2": 26.2, "asymmetry": 0.05}}}, "structure": {"cell": {"a": 4.326, "b": 15.955, "c": 11.176}, "sites": [["Cs", "4c", 0, 0.2567, 0.25], ["Yb", "4a", 0, 0, 0], ["In", "4c", 0, 0.5388, 0.25], ["Se", "4c", 0, 0.9401, 0.25], ["Se", "8f", 0, 0.3788, 0.5538]], "relaxed_in": "r²SCAN+rVV10", "starting_structure": "a calculated one from the Open Quantum Materials Database"}, "ground_state": {"method": "r²SCAN+rVV10", "program": "dft", "energy_above_hull_meV_per_atom": 55, "magnetic_order": "ferromagnetic", "kind_of_order_is_decided_in_this_method": false}, "notes_on_the_results": {"notes": ["In 10²¹ V/m², Vzz comes out as +3.14 (asymmetry 0.73) at Yb. That isn't given as a value, since the f shell may be partly filled, and this calculation can't be relied on for which of its orbitals are filled.", "By Löwdin's projections, In's p orbital along the axis of Vzz holds 0.60 electrons, and the two across it 0.53 each on average. These counts move charge from anions to cations, so they compare only between sites with like neighbours, and to about 0.03 electron. In our tests an imbalance of under 0.2 electron followed the gradient poorly.", "At Cs, Se1 and Se2, a coarser mesh of k-points may change the gradient by up to a quarter, or by 0.04 × 10²¹ V/m² where it is small.", "Where the asymmetry is near 1, Vzz's sign and axis say little.", "The remaining notes are on the crystal's structure and ground state.", "The magnetic order is undecided, since no order with opposed spins was tried. DFT often gives a metal weak moments that the real one lacks, so this one's may not be real.", "r²SCAN puts ytterbium's filled 4f states too high, which often closes a gap, and then makes its magnetic order unreliable. In that functional the crystal's electrons nearly fill whole bands, so the real one may well be a semiconductor.", "Spin–orbit coupling takes the ground state's density of states at the Fermi level from 0.54 to 1.75 per eV per atom. So large a change may come from a sharp peak, and is then unreliable.", "Its moment on Yb probably comes from its 4f states lying too high, since divalent Yb has none."]}, "run_times": {"this_property": ["r²SCAN+rVV10 single point with electric field gradients, 2 runs (12 atoms, spin-polarised): 4.3 min (288 k-points) and 6.6 min (480 k-points) on 16 vCPUs (Intel Xeon).", "r²SCAN+rVV10 single point (12 atoms, 288 k-points, spin-polarised): 6.0 min on 16 vCPUs (Intel Xeon).", "Together these used 4.5 vCPU-hours."]}}